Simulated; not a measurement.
{"formula": "Cd2ZnTeO6", "space_group": "R3", "property": "effective masses", "method": {"name": "r²SCAN without spin–orbit coupling or phonons, as the bare bands' conductivity masses, averaged over each edge's carriers at 300 K", "program": "The DFT code and BoltzTraP2 26.3.1"}, "notes": ["A carrier's mass is the harmonic mean over directions.", "The distance to the next band is the least at one k-point, among the states within 0.1 eV of the edge.", "Coordinates of k are in the reciprocal axes of the conventional cell.", "The remaining notes are on the crystal's structure and ground state.", "The gap of an oxide of Zn, Cd, In or tetravalent Sn in r²SCAN is often half the real one."], "caution": "Some of these results are doubtful; see the notes after them.", "values": {"electron_mass_mₑ": 0.23, "electron_masses_by_direction_mₑ": {"in the ab plane": 0.22, "along c": 0.23}, "electron_density_of_states_mass_mₑ": 0.22, "effective_density_of_conduction_states_at_300_K_per_cm3": 2.6e+18, "conduction_bottom_at": "Γ", "distance_to_the_next_conduction_band_eV": 3.41, "hole_mass_mₑ": 2.7, "hole_masses_by_direction_mₑ": {"in the ab plane": 2.3, "along c": 4.0}, "hole_density_of_states_mass_mₑ": 3.9, "effective_density_of_valence_states_at_300_K_per_cm3": 1.9e+20, "valence_top_at": "near k = (0, 0, 0.2)", "distance_to_the_next_valence_band_eV": 0.0}, "structure": {"cell": {"a": 5.463, "c": 13.678}, "sites": [["Cd", "3a", 0, 0, 0], ["Cd", "3a", 0, 0, 0.497], ["Zn", "3a", 0, 0, 0.2352], ["Te", "3a", 0, 0, 0.7282], ["O", "9b", 0.0102, 0.4049, 0.4706], ["O", "9b", 0.0775, 0.7172, 0.3086]], "relaxed_in": "r²SCAN", "starting_structure": "a calculated one from the Alexandria database"}, "ground_state": {"method": "r²SCAN", "program": "dft", "energy_above_hull_meV_per_atom": 41, "magnetic_order": "none"}, "notes_on_the_results": {"notes": ["The gap of these bands, 1.58 eV, is well under HSE06's with spin–orbit coupling, 2.65, so a light band's mass is probably too light."], "on_the_method": {"known_error": "These bands' gap is far from HSE06's, which our tests don't cover, and a light band's mass can then be off by a factor of two or more."}}, "run_times": {"this_property": ["r²SCAN single point with band energies, 3 runs (10 atoms, 98 k-points): from 6 s (bands at 1 k-point) to 16 s (bands at 74 k-points) on 4 vCPUs (Intel Xeon), summing to 33 s.", "r²SCAN single point with band energies, 4 runs (10 atoms, 98 k-points): from 11 s (bands at 320 k-points) to 24 s (bands at 281 k-points) on 16 vCPUs, summing to 67 s.", "BoltzTraP2, band interpolation and Boltzmann transport (10 atoms, 4 bands, 556 irreducible k-points): 38 s on 4 vCPUs (AMD EPYC).", "Together these used 23 vCPU-minutes."]}}